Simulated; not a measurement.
{"material": "CoAl on SiGe(001)", "family": "metallic compounds on silicon and germanium", "design": {"semiconductor": "SiGe", "face": "(001)", "contact": "CoAl"}, "name": "CoAl on SiGe(001)", "semiconductor": "SiGe", "semiconductor_face": "(001)", "contact": "CoAl", "contact_structure": "CsCl type", "contact_space_group": "Pm-3m", "spin": "none, so any magnetic order is left out", "terminating_element": null, "segregated_element": null, "method": "Periodic cells of alternating semiconductor and contact, each with two interfaces and its own orientation of the contact, which takes the strain. The learned potential PET-MAD chose each cell's endings and arrangement. Our DFT code then relaxed all but the semiconductor's middle in r²SCAN (PAW, 480 eV). A barrier joins r²SCAN's Fermi level to the bulk's HSE06 band edges through the electrostatic potential in that middle, with spin–orbit coupling in the valence edge. It and the interface energy are means of the cell's two interfaces. The interface energy is against the bulk semiconductor and the strained contact, whose strain energy is the learned potential's, at the chemical potentials given, which are in the middle of any range that is left free, and against the pure element for any added atoms. That with no reservoir has each cell at the potentials that favour it least, of those that the two crystals allow. A relaxation has settled once its forces are under 0.12 eV/Å and the next step promises under 0.03 eV, or once they are under 0.35 eV/Å and two steps have gained under 0.03 eV.", "check_against_measurements": {"summary": "This method failed its comparison with measurements on such contacts. Against published barriers of 12 compound contacts on Si and Ge, half of them sputtered nitrides and most with one reading, it was 0.30 eV off (root mean square). The difference between two contacts was 0.36 eV off, which is worse than the 0.26 eV of predicting none, and had the right sign in only 7 of 18 pairs that differ by 0.2 eV or more. Three of the nitrides, including the worst miss, had an amorphous layer at the interface, which the calculation lacks, but it fails without them too. SiGe and interface energies are unchecked. So these values are this method's, and aren't known to be a real contact's.", "properties": {}}, "notes": ["every interface is clean and at 0 K; the search lets the outer 3 to 4 Å of each crystal mix, which for a reactive metal can take up most or all of the contact, as that may be only 11 Å thick", "the search is short and can miss the lowest arrangement, and the barriers have no image lowering or band bending", "the k-mesh is shifted to leave out the zone's centre, so states at a band's very edge aren't sampled; a negative barrier means that the Fermi level lies in the band, and its size is rough", "VASP supplied the band edges' small steps from the k-mesh to the true extrema, and the spin–orbit shift", "SiGe is an ordered crystal, which stands for the alloy with equal parts"], "caution": "Some of these results are doubtful; see the notes after them.", "electron_barrier_eV": 0.58, "hole_barrier_eV": 0.45, "hse06_band_gap_eV": 1.03, "interface_energy_J_per_m2": 1.39, "interface_energy_with_no_reservoir_J_per_m2": 1.88, "values_are": "means over the cells", "cells_without_a_result": 0, "barrier_standard_error_eV": 0.09, "barrier_standard_error_is": "from these cells' scatter", "chemical_potentials_against_the_elements_eV": {"Si": 0.01, "Ge": 0.01, "Co": -0.54, "Al": -0.54}, "cells": [{"contact_face": "(100)", "contact_strains_percent": [-1.8, -1.8], "area_angstrom2": 61.5, "formula": "Al32Co40Ge32Si38", "electron_barrier_eV": 0.45, "hole_barrier_eV": 0.59, "interface_energy_J_per_m2": 1.4, "depth_of_the_deepest_atom_whose_bonding_differs_from_the_bulks_angstrom": 4.0, "k_mesh": [4, 4, 1], "largest_force_eV_per_angstrom": 0.053, "relaxation_settled": true, "thickest_mixed_layer_angstrom": 0.0, "contact_atoms": 72, "contact_atoms_over_3.6_angstrom_from_the_semiconductors": 46, "structure_from_the_learned_potential": {"lattice_angstrom": [[7.841, 0.0, 0.0], [0.0, 7.841, 0.0], [-1.961, -1.966, 36.211]], "species": ["Co", "Co", "Co", "Co", "Co", "Co", "Co", "Co", "Al", "Al", "Al", "Al", "Al", "Al", "Al", "Al", "Co", "Co", "Co", "Co", "Co", "Co", "Co", "Co", "Si", "Si", "Si", "Si", "Si", "Ge", "Ge", "Ge", "Ge", "Si", "Si", "Si", "Si", "Ge", "Ge", "Ge", "Ge", "Si", "Si", "Si", "Si", "Ge", "Ge", "Ge", "Ge", "Si", "Si", "Si", "Si", "Ge", "Ge", "Ge", "Ge", "Si", "Si", "Si", "Si", "Ge", "Ge", "Ge", "Ge", "Si", "Si", "Si", "Si", "Ge", "Ge", "Ge", "Ge", "Si", "Si", "Si", "Si", "Ge", "Ge", "Ge", "Ge", "Si", "Si", "Si", "Si", "Ge", "Ge", "Ge", "Ge", "Si", "Si", "Si", "Si", "Si", "Co", "Co", "Co", "Co", "Co", "Co", "Co", "Co", "Al", "Al", "Al", "Al", "Al", "Al", "Al", "Al", "Co", "Co", "Co", "Co", "Co", "Co", "Co", "Co", "Al", "Al", "Al", "Al", "Al", "Al", "Al", "Al", "Co", "Co", "Co", "Co", "Co", "Co", "Co", "Co", "Al", "Al", "Al", "Al", "Al", "Al", "Al", "Al"], "cartesian_positions_angstrom": [[1.961, 0.008, -15.955], [1.961, 3.925, -15.954], [3.92, 5.887, -15.95], [7.842, 5.886, -15.949], [5.881, 0.012, -15.943], [5.882, 3.92, -15.942], [7.836, 1.966, -15.933], [3.927, 1.966, -15.933], [7.829, 0.012, -14.526], [7.83, 3.92, -14.525], [3.932, 0.012, -14.526], [3.932, 3.92, -14.525], [5.88, 5.886, -14.525], [1.96, 5.887, -14.493], [1.96, 1.966, -14.447], [5.881, 1.966, -14.422], [1.96, 7.832, -13.119], [1.96, 3.943, -13.118], [5.882, 3.993, -12.979], [5.881, 7.78, -12.978], [3.9, 5.887, -12.972], [0.022, 5.886, -12.972], [7.836, 1.965, -12.961], [3.926, 1.966, -12.96], [3.808, 3.913, -11.822], [0.112, 0.018, -11.821], [0.11, 3.911, -11.821], [3.806, 0.018, -11.821], [5.881, 5.886, -11.834], [7.842, 1.964, -10.403], [3.929, 1.965, -10.403], [0.191, 5.883, -10.34], [3.731, 5.886, -10.34], [5.882, 5.883, -9.154], [1.964, 1.966, -9.052], [5.884, 1.963, -9.069], [1.961, 5.887, -8.82], [5.882, 3.928, -7.696], [5.882, 7.838, -7.695], [1.961, 3.865, -7.576], [1.961, 0.065, -7.575], [3.946, 3.92, -6.245], [3.946, 0.003, -6.244], [-0.025, 3.921, -6.245], [-0.025, 0.002, -6.245], [3.921, 5.881, -4.852], [3.921, 1.96, -4.852], [0.0, 5.881, -4.852], [0.0, 1.96, -4.852], [5.881, 1.96, -3.465], [5.881, 5.881, -3.465], [1.96, 1.96, -3.465], [1.96, 5.881, -3.465], [5.881, 3.921, -2.079], [5.881, 0.0, -2.079], [1.96, 3.921, -2.079], [1.96, 0.0, -2.079], [0.0, 0.0, -0.693], [0.0, 3.921, -0.693], [3.921, 0.0, -0.693], [3.921, 3.921, -0.693], [0.0, 1.96, 0.693], [0.0, 5.881, 0.693], [3.921, 1.96, 0.693], [3.921, 5.881, 0.693], [1.96, 5.881, 2.079], [1.96, 1.96, 2.079], [5.881, 5.881, 2.079], [5.881, 1.96, 2.079], [1.96, 0.0, 3.465], [1.96, 3.921, 3.465], [5.881, 0.0, 3.465], [5.881, 3.921, 3.465], [3.921, 3.921, 4.852], [3.921, 0.0, 4.852], [7.841, 3.921, 4.852], [7.841, 0.0, 4.852], [3.86, 5.88, 6.202], [3.926, 1.959, 6.288], [7.903, 5.88, 6.202], [7.837, 1.959, 6.287], [5.88, 5.878, 7.438], [1.96, 1.955, 7.663], [1.961, 5.876, 7.674], [5.882, 1.957, 7.75], [5.882, 4.101, 8.947], [5.883, 7.651, 8.949], [1.959, 3.904, 9.01], [1.96, 0.004, 9.01], [5.88, 1.96, 10.441], [0.011, 7.728, 10.428], [3.904, 4.03, 10.428], [0.012, 4.03, 10.429], [3.906, 7.728, 10.428], [1.959, 0.007, 11.565], [1.959, 3.912, 11.566], [5.88, 3.94, 11.576], [5.88, 7.82, 11.578], [7.773, 1.957, 11.588], [3.987, 1.958, 11.586], [7.825, 5.878, 11.726], [3.935, 5.879, 11.724], [1.96, 1.96, 13.03], [1.96, 5.881, 13.054], [5.88, 5.88, 13.1], [5.879, 1.96, 13.134], [0.005, 3.908, 13.134], [3.913, 0.011, 13.133], [3.913, 3.909, 13.133], [0.005, 0.01, 13.134], [1.96, 0.006, 14.541], [1.96, 3.915, 14.541], [0.006, 1.96, 14.551], [3.914, 1.96, 14.551], [5.88, -0.001, 14.558], [5.88, 3.921, 14.558], [3.919, 5.881, 14.563], [0.001, 5.881, 14.563], [5.88, 5.881, 15.982], [3.918, 3.921, 15.981], [5.88, 1.96, 15.979], [3.918, -0.001, 15.981], [1.96, 5.881, 15.97], [7.842, 3.921, 15.981], [1.96, 1.96, 15.973], [7.842, -0.0, 15.981], [3.919, 5.882, 17.412], [1.961, 3.92, 17.407], [3.919, 1.959, 17.41], [1.96, 0.0, 17.41], [7.842, 5.882, 17.41], [5.88, 3.92, 17.41], [7.842, 1.959, 17.408], [5.88, 0.001, 17.412], [5.88, 5.883, 18.838], [3.92, 3.92, 18.84], [5.88, 1.958, 18.838], [3.92, 0.0, 18.845], [1.959, 5.883, 18.837], [7.84, 3.921, 18.837], [1.959, 1.959, 18.838], [7.841, 0.0, 18.848]]}, "structure_relaxed_in_r2scan": {"lattice_angstrom": [[7.841, 0.0, 0.0], [0.0, 7.841, 0.0], [-1.966, -1.965, 36.303]], "species": ["Co", "Co", "Co", "Co", "Co", "Co", "Co", "Co", "Al", "Al", "Al", "Al", "Al", "Al", "Al", "Al", "Co", "Co", "Co", "Co", "Co", "Co", "Co", "Co", "Si", "Si", "Si", "Si", "Si", "Ge", "Ge", "Ge", "Ge", "Si", "Si", "Si", "Si", "Ge", "Ge", "Ge", "Ge", "Si", "Si", "Si", "Si", "Ge", "Ge", "Ge", "Ge", "Si", "Si", "Si", "Si", "Ge", "Ge", "Ge", "Ge", "Si", "Si", "Si", "Si", "Ge", "Ge", "Ge", "Ge", "Si", "Si", "Si", "Si", "Ge", "Ge", "Ge", "Ge", "Si", "Si", "Si", "Si", "Ge", "Ge", "Ge", "Ge", "Si", "Si", "Si", "Si", "Ge", "Ge", "Ge", "Ge", "Si", "Si", "Si", "Si", "Si", "Co", "Co", "Co", "Co", "Co", "Co", "Co", "Co", "Al", "Al", "Al", "Al", "Al", "Al", "Al", "Al", "Co", "Co", "Co", "Co", "Co", "Co", "Co", "Co", "Al", "Al", "Al", "Al", "Al", "Al", "Al", "Al", "Co", "Co", "Co", "Co", "Co", "Co", "Co", "Co", "Al", "Al", "Al", "Al", "Al", "Al", "Al", "Al"], "cartesian_positions_angstrom": [[1.964, 0.007, -15.987], [1.964, 3.922, -15.987], [3.925, 5.884, -15.979], [7.843, 5.884, -15.975], [5.883, 0.014, -15.962], [5.883, 3.915, -15.962], [7.837, 1.965, -15.954], [3.93, 1.965, -15.956], [7.839, 0.009, -14.533], [7.839, 3.92, -14.533], [3.929, 0.008, -14.534], [3.929, 3.92, -14.533], [5.883, 5.884, -14.541], [1.964, 5.885, -14.514], [1.963, 1.965, -14.46], [5.883, 1.964, -14.432], [1.963, 7.829, -13.141], [1.963, 3.941, -13.139], [5.884, 3.991, -13.012], [5.883, 7.779, -13.014], [3.918, 5.885, -13.001], [0.009, 5.884, -13.001], [7.838, 1.964, -12.981], [3.93, 1.964, -12.98], [3.789, 3.917, -11.828], [0.136, 0.011, -11.83], [0.136, 3.916, -11.829], [3.789, 0.011, -11.829], [5.884, 5.884, -11.902], [7.829, 1.963, -10.412], [3.939, 1.965, -10.412], [0.197, 5.884, -10.35], [3.733, 5.886, -10.348], [5.885, 5.883, -9.138], [1.964, 1.963, -9.06], [5.884, 1.962, -9.051], [1.965, 5.884, -8.789], [5.882, 3.926, -7.686], [5.883, 7.839, -7.686], [1.962, 3.854, -7.575], [1.962, 0.071, -7.575], [3.946, 3.919, -6.241], [3.946, 0.003, -6.241], [-0.022, 3.919, -6.241], [-0.022, 0.003, -6.241], [3.921, 5.881, -4.852], [3.921, 1.96, -4.852], [0.0, 5.881, -4.852], [0.0, 1.96, -4.852], [5.881, 1.96, -3.465], [5.881, 5.881, -3.465], [1.96, 1.96, -3.465], [1.96, 5.881, -3.465], [5.881, 3.921, -2.079], [5.881, 0.0, -2.079], [1.96, 3.921, -2.079], [1.96, 0.0, -2.079], [0.0, 0.0, -0.693], [0.0, 3.921, -0.693], [3.921, 0.0, -0.693], [3.921, 3.921, -0.693], [0.0, 1.96, 0.693], [0.0, 5.881, 0.693], [3.921, 1.96, 0.693], [3.921, 5.881, 0.693], [1.96, 5.881, 2.079], [1.96, 1.96, 2.079], [5.881, 5.881, 2.079], [5.881, 1.96, 2.079], [1.96, 0.0, 3.465], [1.96, 3.921, 3.465], [5.881, 0.0, 3.465], [5.881, 3.921, 3.465], [3.921, 3.921, 4.852], [3.921, 0.0, 4.852], [7.841, 3.921, 4.852], [7.841, 0.0, 4.852], [3.85, 5.881, 6.202], [3.925, 1.96, 6.278], [7.909, 5.881, 6.202], [7.835, 1.96, 6.277], [5.88, 5.882, 7.409], [1.959, 1.959, 7.643], [1.959, 5.88, 7.68], [5.881, 1.96, 7.734], [5.88, 4.108, 8.956], [5.881, 7.655, 8.955], [1.959, 3.896, 9.016], [1.959, 0.022, 9.016], [5.878, 1.959, 10.501], [0.006, 7.708, 10.43], [3.91, 4.051, 10.429], [0.006, 4.051, 10.43], [3.911, 7.708, 10.429], [1.958, 0.006, 11.58], [1.959, 3.912, 11.581], [5.879, 3.926, 11.6], [5.879, 7.834, 11.599], [7.772, 1.959, 11.614], [3.985, 1.959, 11.612], [7.823, 5.88, 11.738], [3.935, 5.88, 11.737], [1.958, 1.959, 13.029], [1.959, 5.88, 13.055], [5.879, 5.881, 13.11], [5.878, 1.958, 13.138], [0.003, 3.915, 13.13], [3.914, 0.004, 13.13], [3.913, 3.915, 13.129], [0.002, 0.004, 13.13], [1.958, 0.006, 14.55], [1.959, 3.913, 14.547], [0.008, 1.959, 14.555], [3.908, 1.959, 14.556], [5.878, 0.0, 14.572], [5.878, 3.919, 14.568], [3.916, 5.881, 14.58], [0.0, 5.881, 14.58], [5.878, 5.88, 16.009], [3.918, 3.92, 16.006], [5.878, 1.96, 16.004], [3.918, -0.001, 16.009], [1.958, 5.88, 15.996], [7.839, 3.92, 16.005], [1.958, 1.96, 15.996], [7.84, -0.001, 16.007], [3.916, 5.881, 17.452], [1.96, 3.919, 17.438], [3.917, 1.959, 17.446], [1.959, 0.0, 17.446], [7.841, 5.883, 17.446], [5.877, 3.918, 17.446], [7.84, 1.957, 17.439], [5.878, 0.001, 17.453], [5.879, 5.881, 18.888], [3.918, 3.92, 18.889], [5.879, 1.959, 18.887], [3.918, 0.0, 18.897], [1.958, 5.881, 18.886], [7.839, 3.92, 18.884], [1.958, 1.959, 18.884], [7.839, -0.0, 18.897]]}}, {"contact_face": "(110)", "contact_strains_percent": [4.1, -1.8], "area_angstrom2": 46.1, "formula": "Al26Co30Ge24Si29", "electron_barrier_eV": 0.75, "hole_barrier_eV": 0.29, "interface_energy_J_per_m2": 1.19, "rough_electron_barriers_at_the_semiconductors_upper_and_lower_faces_from_the_field_in_its_middle_eV": [0.93, 0.57], "k_mesh": [6, 4, 1], "largest_force_eV_per_angstrom": 0.064, "relaxation_settled": true, "thickest_mixed_layer_angstrom": 1.9, "contact_atoms": 56, "contact_atoms_over_3.6_angstrom_from_the_semiconductors": 33, "structure_from_the_learned_potential": {"lattice_angstrom": [[3.921, 3.921, 0.0], [-7.841, 3.921, 0.0], [0.086, -2.571, 37.538]], "species": ["Al", "Al", "Co", "Co", "Al", "Co", "Al", "Co", "Si", "Al", "Si", "Co", "Co", "Co", "Al", "Co", "Co", "Si", "Ge", "Si", "Ge", "Ge", "Si", "Si", "Si", "Ge", "Ge", "Ge", "Si", "Si", "Si", "Ge", "Ge", "Ge", "Si", "Si", "Si", "Ge", "Ge", "Ge", "Si", "Si", "Si", "Ge", "Ge", "Ge", "Si", "Si", "Si", "Ge", "Ge", "Ge", "Si", "Si", "Si", "Ge", "Ge", "Ge", "Si", "Si", "Si", "Ge", "Ge", "Ge", "Si", "Co", "Si", "Si", "Si", "Al", "Al", "Al", "Co", "Co", "Co", "Co", "Al", "Co", "Co", "Co", "Al", "Al", "Co", "Al", "Al", "Al", "Al", "Al", "Al", "Co", "Co", "Co", "Co", "Al", "Al", "Al", "Al", "Co", "Co", "Co", "Co", "Al", "Al", "Al", "Al", "Co", "Co", "Co", "Co"], "cartesian_positions_angstrom": [[-0.644, 4.748, -14.978], [-2.605, 2.797, -14.937], [-5.048, 3.231, -14.915], [-3.104, 5.272, -14.912], [-5.549, 5.728, -14.845], [1.818, 4.261, -14.867], [-3.571, 7.736, -14.826], [-0.154, 2.329, -14.834], [-2.108, 6.212, -13.07], [-4.175, 4.244, -12.991], [0.805, 3.38, -13.034], [-1.64, 3.823, -12.962], [0.314, 5.692, -12.9], [-4.56, 6.762, -12.796], [-1.208, 1.369, -12.82], [-6.676, 5.112, -12.538], [-2.883, 5.221, -11.21], [-2.847, 2.97, -11.119], [-0.473, 4.753, -10.854], [-5.083, 5.438, -10.93], [-3.491, 7.507, -10.738], [0.068, 2.254, -10.291], [-2.028, 5.769, -9.177], [-2.03, 2.061, -9.086], [-5.909, 5.897, -8.848], [-1.971, 3.938, -7.611], [-5.861, 3.828, -7.674], [1.976, 4.01, -7.646], [-3.929, 3.907, -6.238], [0.022, 0.004, -6.258], [0.005, 3.934, -6.246], [-3.921, 5.881, -4.852], [0.0, 1.96, -4.852], [-3.921, 1.96, -4.852], [-1.96, 1.96, -3.465], [-1.96, 5.881, -3.465], [1.96, 1.96, -3.465], [-1.96, 3.921, -2.079], [-5.881, 3.921, -2.079], [1.96, 3.921, -2.079], [0.0, 0.0, -0.693], [0.0, 3.921, -0.693], [-3.921, 3.921, -0.693], [0.0, 1.96, 0.693], [-3.921, 1.96, 0.693], [-3.921, 5.881, 0.693], [-1.96, 5.881, 2.079], [1.96, 1.96, 2.079], [-1.96, 1.96, 2.079], [-5.881, 3.921, 3.465], [1.96, 3.921, 3.465], [-1.96, 3.921, 3.465], [0.0, 3.921, 4.852], [-3.921, 3.921, 4.852], [0.0, 0.0, 4.852], [-3.86, 1.96, 6.26], [-3.933, 5.852, 6.214], [-0.021, 1.992, 6.267], [-1.95, 5.826, 7.547], [1.963, 1.998, 7.628], [-1.942, 2.0, 7.762], [-6.227, 3.868, 8.815], [2.219, 3.892, 9.107], [-1.957, 4.047, 9.162], [0.2, 4.049, 10.417], [-3.823, 7.505, 10.684], [-3.568, 5.148, 10.778], [-0.286, 1.846, 10.898], [-5.423, 3.379, 10.939], [-0.029, 5.592, 12.549], [-2.008, 3.624, 12.604], [-5.012, 6.591, 12.612], [-2.492, 6.108, 12.616], [-1.499, 1.175, 12.643], [0.392, 3.17, 12.648], [-4.383, 4.128, 12.707], [-6.878, 4.614, 12.749], [-1.041, 4.644, 14.615], [-2.997, 2.66, 14.625], [-5.925, 5.614, 14.668], [-0.552, 2.168, 14.646], [1.409, 4.134, 14.649], [-3.978, 7.553, 14.69], [-5.442, 3.157, 14.684], [-3.473, 5.135, 14.689], [-2.016, 3.648, 16.63], [-4.957, 6.588, 16.668], [-0.057, 5.608, 16.634], [-6.917, 4.628, 16.657], [-2.501, 6.097, 16.675], [-1.53, 1.199, 16.646], [-4.463, 4.137, 16.673], [0.43, 3.158, 16.644], [-3.487, 5.12, 18.668], [1.412, 4.137, 18.63], [-5.448, 3.159, 18.669], [-0.548, 2.177, 18.633], [-3.974, 7.568, 18.657], [-3.0, 2.669, 18.636], [-5.935, 5.605, 18.656], [-1.039, 4.63, 18.637], [-4.953, 6.591, 20.652], [-0.065, 5.611, 20.628], [-6.916, 4.625, 20.654], [-2.027, 3.649, 20.619], [-1.532, 1.193, 20.614], [-4.473, 4.147, 20.673], [0.443, 3.152, 20.612], [-2.512, 6.101, 20.688]]}, "structure_relaxed_in_r2scan": {"lattice_angstrom": [[3.921, 3.921, 0.0], [-7.841, 3.921, 0.0], [0.076, -2.544, 37.516]], "species": ["Al", "Al", "Co", "Co", "Al", "Co", "Al", "Co", "Si", "Al", "Si", "Co", "Co", "Co", "Al", "Co", "Co", "Si", "Ge", "Si", "Ge", "Ge", "Si", "Si", "Si", "Ge", "Ge", "Ge", "Si", "Si", "Si", "Ge", "Ge", "Ge", "Si", "Si", "Si", "Ge", "Ge", "Ge", "Si", "Si", "Si", "Ge", "Ge", "Ge", "Si", "Si", "Si", "Ge", "Ge", "Ge", "Si", "Si", "Si", "Ge", "Ge", "Ge", "Si", "Si", "Si", "Ge", "Ge", "Ge", "Si", "Co", "Si", "Si", "Si", "Al", "Al", "Al", "Co", "Co", "Co", "Co", "Al", "Co", "Co", "Co", "Al", "Al", "Co", "Al", "Al", "Al", "Al", "Al", "Al", "Co", "Co", "Co", "Co", "Al", "Al", "Al", "Al", "Co", "Co", "Co", "Co", "Al", "Al", "Al", "Al", "Co", "Co", "Co", "Co"], "cartesian_positions_angstrom": [[-0.641, 4.729, -14.959], [-2.607, 2.774, -14.921], [-5.044, 3.204, -14.904], [-3.098, 5.245, -14.904], [-5.55, 5.706, -14.819], [1.819, 4.245, -14.853], [-3.562, 7.714, -14.803], [-0.158, 2.307, -14.828], [-2.119, 6.203, -13.064], [-4.176, 4.232, -12.979], [0.804, 3.352, -13.021], [-1.63, 3.795, -12.956], [0.312, 5.657, -12.878], [-4.553, 6.755, -12.793], [-1.209, 1.349, -12.811], [-6.673, 5.104, -12.475], [-2.862, 5.196, -11.212], [-2.858, 2.958, -11.107], [-0.498, 4.753, -10.842], [-5.054, 5.456, -10.92], [-3.55, 7.518, -10.734], [0.069, 2.292, -10.29], [-2.082, 5.786, -9.167], [-2.031, 2.064, -9.072], [-5.914, 5.918, -8.841], [-1.981, 3.956, -7.605], [-5.86, 3.832, -7.68], [1.972, 4.023, -7.631], [-3.935, 3.906, -6.231], [0.026, 0.009, -6.254], [-0.001, 3.938, -6.239], [-3.921, 5.881, -4.852], [0.0, 1.96, -4.852], [-3.921, 1.96, -4.852], [-1.96, 1.96, -3.465], [-1.96, 5.881, -3.465], [1.96, 1.96, -3.465], [-1.96, 3.921, -2.079], [-5.881, 3.921, -2.079], [1.96, 3.921, -2.079], [0.0, 0.0, -0.693], [0.0, 3.921, -0.693], [-3.921, 3.921, -0.693], [0.0, 1.96, 0.693], [-3.921, 1.96, 0.693], [-3.921, 5.881, 0.693], [-1.96, 5.881, 2.079], [1.96, 1.96, 2.079], [-1.96, 1.96, 2.079], [-5.881, 3.921, 3.465], [1.96, 3.921, 3.465], [-1.96, 3.921, 3.465], [0.0, 3.921, 4.852], [-3.921, 3.921, 4.852], [0.0, 0.0, 4.852], [-3.865, 1.96, 6.255], [-3.926, 5.856, 6.214], [-0.026, 1.997, 6.266], [-1.943, 5.848, 7.556], [1.968, 2.022, 7.613], [-1.952, 2.005, 7.755], [-6.209, 3.904, 8.816], [2.227, 3.9, 9.104], [-1.97, 4.051, 9.154], [0.2, 4.016, 10.389], [-3.806, 7.49, 10.673], [-3.575, 5.135, 10.771], [-0.301, 1.824, 10.889], [-5.43, 3.379, 10.944], [-0.025, 5.573, 12.539], [-2.001, 3.606, 12.602], [-5.007, 6.58, 12.59], [-2.491, 6.098, 12.614], [-1.5, 1.164, 12.658], [0.4, 3.156, 12.649], [-4.373, 4.115, 12.7], [-6.885, 4.605, 12.728], [-1.047, 4.645, 14.612], [-2.999, 2.656, 14.625], [-5.932, 5.613, 14.653], [-0.556, 2.17, 14.637], [1.402, 4.131, 14.64], [-3.983, 7.548, 14.668], [-5.443, 3.152, 14.67], [-3.476, 5.129, 14.675], [-2.019, 3.648, 16.622], [-4.959, 6.584, 16.656], [-0.061, 5.605, 16.628], [-6.919, 4.624, 16.645], [-2.506, 6.098, 16.664], [-1.532, 1.194, 16.635], [-4.469, 4.137, 16.66], [0.429, 3.153, 16.632], [-3.49, 5.119, 18.66], [1.408, 4.136, 18.622], [-5.45, 3.158, 18.663], [-0.55, 2.176, 18.623], [-3.977, 7.568, 18.648], [-3.005, 2.669, 18.626], [-5.938, 5.603, 18.646], [-1.042, 4.628, 18.626], [-4.957, 6.592, 20.642], [-0.069, 5.608, 20.619], [-6.92, 4.626, 20.646], [-2.028, 3.65, 20.609], [-1.536, 1.195, 20.606], [-4.477, 4.148, 20.673], [0.442, 3.149, 20.602], [-2.516, 6.102, 20.685]]}}, {"contact_face": "(100)", "contact_strains_percent": [-1.8, -1.8], "area_angstrom2": 76.9, "formula": "Al41Co50Ge40Si48", "electron_barrier_eV": 0.56, "hole_barrier_eV": 0.48, "interface_energy_J_per_m2": 1.58, "depth_of_the_deepest_atom_whose_bonding_differs_from_the_bulks_angstrom": 4.0, "k_mesh": [4, 4, 1], "largest_force_eV_per_angstrom": 0.08, "relaxation_settled": true, "thickest_mixed_layer_angstrom": 0.2, "contact_atoms": 91, "contact_atoms_over_3.6_angstrom_from_the_semiconductors": 52, "structure_from_the_learned_potential": {"lattice_angstrom": [[3.921, 7.841, 0.0], [-7.841, 3.921, 0.0], [-0.549, 3.735, 36.254]], "species": ["Co", "Co", "Co", "Co", "Co", "Co", "Co", "Co", "Co", "Co", "Al", "Al", "Al", "Al", "Al", "Al", "Al", "Al", "Al", "Al", "Co", "Co", "Co", "Co", "Co", "Co", "Co", "Co", "Co", "Co", "Si", "Si", "Si", "Si", "Si", "Si", "Al", "Ge", "Ge", "Ge", "Ge", "Ge", "Si", "Si", "Si", "Si", "Si", "Ge", "Ge", "Ge", "Ge", "Ge", "Si", "Si", "Si", "Si", "Si", "Ge", "Ge", "Ge", "Ge", "Ge", "Si", "Si", "Si", "Si", "Si", "Ge", "Ge", "Ge", "Ge", "Ge", "Si", "Si", "Si", "Si", "Si", "Ge", "Ge", "Ge", "Ge", "Ge", "Si", "Si", "Si", "Si", "Si", "Ge", "Ge", "Ge", "Ge", "Ge", "Si", "Si", "Si", "Si", "Si", "Si", "Ge", "Ge", "Ge", "Ge", "Ge", "Si", "Si", "Si", "Si", "Ge", "Ge", "Si", "Ge", "Ge", "Ge", "Si", "Si", "Si", "Si", "Si", "Si", "Co", "Co", "Co", "Co", "Co", "Co", "Co", "Co", "Co", "Co", "Al", "Al", "Al", "Al", "Al", "Al", "Al", "Al", "Al", "Al", "Co", "Co", "Co", "Co", "Co", "Co", "Co", "Co", "Co", "Co", "Al", "Al", "Al", "Al", "Al", "Al", "Al", "Al", "Al", "Al", "Co", "Co", "Co", "Co", "Co", "Co", "Co", "Co", "Co", "Co", "Al", "Al", "Al", "Al", "Al", "Al", "Al", "Al", "Al", "Al"], "cartesian_positions_angstrom": [[-1.96, 9.785, -15.905], [-3.127, 1.566, -15.895], [3.126, 6.244, -15.896], [-5.105, 7.419, -15.896], [-2.736, 4.313, -15.895], [-0.384, 1.18, -15.881], [0.383, 6.63, -15.885], [0.0, 3.906, -15.884], [-2.365, 7.02, -15.886], [-5.476, 4.711, -15.885], [-0.789, 8.201, -14.507], [-7.053, 3.529, -14.508], [-3.55, 8.567, -14.483], [-4.291, 3.164, -14.484], [1.959, 7.826, -14.481], [1.549, 5.037, -14.446], [-1.55, 2.774, -14.445], [-1.187, 5.452, -14.415], [1.186, 2.359, -14.415], [-3.92, 5.866, -14.389], [-1.959, 9.785, -13.077], [-3.124, 1.586, -13.057], [3.125, 6.224, -13.06], [-0.39, 1.152, -12.94], [0.387, 6.655, -12.943], [-5.519, 4.684, -12.869], [-2.323, 7.046, -12.864], [-2.732, 4.317, -12.696], [-5.104, 7.413, -12.697], [0.0, 3.903, -12.707], [-0.734, 8.287, -11.74], [-3.183, 11.286, -11.746], [-4.379, 3.101, -11.73], [-3.461, 8.635, -11.725], [-1.611, 2.606, -11.602], [1.614, 5.202, -11.608], [1.96, 7.82, -11.53], [1.071, 2.255, -11.369], [-1.068, 5.555, -11.366], [-3.918, 5.867, -11.107], [-0.268, 9.621, -9.808], [-3.647, 9.968, -9.809], [-1.922, 1.953, -9.25], [1.923, 5.901, -9.266], [-5.74, 5.895, -9.194], [-2.089, 5.868, -9.191], [-1.958, 9.804, -8.318], [1.948, 3.939, -7.784], [-1.948, 3.911, -7.774], [1.963, 7.843, -7.742], [-5.854, 4.139, -7.487], [-1.985, 7.629, -7.486], [0.045, 7.816, -6.236], [-3.84, 3.956, -6.234], [-4.004, 7.808, -6.237], [-0.044, 0.026, -6.236], [0.002, 3.921, -6.319], [-3.921, 1.96, -4.852], [-3.921, 5.881, -4.852], [-3.921, 9.802, -4.852], [0.0, 1.96, -4.852], [0.0, 5.881, -4.852], [1.96, 5.881, -3.465], [-1.96, 1.96, -3.465], [-1.96, 5.881, -3.465], [-1.96, 9.802, -3.465], [-5.881, 5.881, -3.465], [1.96, 7.841, -2.079], [-1.96, 3.921, -2.079], [-1.96, 7.841, -2.079], [-5.881, 3.921, -2.079], [1.96, 3.921, -2.079], [-3.921, 7.841, -0.693], [0.0, 0.0, -0.693], [0.0, 3.921, -0.693], [0.0, 7.841, -0.693], [-3.921, 3.921, -0.693], [-3.921, 9.802, 0.693], [0.0, 1.96, 0.693], [0.0, 5.881, 0.693], [-3.921, 1.96, 0.693], [-3.921, 5.881, 0.693], [-1.96, 5.881, 2.079], [-1.96, 9.802, 2.079], [-5.881, 5.881, 2.079], [1.96, 5.881, 2.079], [-1.96, 1.96, 2.079], [-1.96, 7.841, 3.465], [-5.881, 3.921, 3.465], [1.96, 3.921, 3.465], [1.96, 7.841, 3.465], [-1.96, 3.921, 3.465], [0.0, 3.921, 4.852], [0.0, 7.841, 4.852], [-3.921, 3.921, 4.852], [-3.921, 7.841, 4.852], [0.0, 0.0, 4.852], [-5.651, 5.67, 6.989], [-0.028, 5.918, 6.334], [-4.065, 1.951, 6.331], [-3.549, 5.898, 6.124], [-4.029, 9.759, 6.413], [0.087, 1.959, 6.051], [-1.909, 6.72, 7.662], [-2.06, 9.221, 7.797], [1.757, 5.815, 7.904], [-2.595, 2.193, 8.239], [-5.914, 7.439, 8.445], [-6.273, 3.869, 8.347], [-0.315, 1.886, 8.407], [-2.124, 6.473, 10.086], [0.961, 8.757, 10.219], [-2.581, 3.695, 10.176], [0.947, 6.023, 10.298], [-1.88, 9.272, 10.352], [-4.892, 6.985, 10.524], [-5.309, 4.133, 10.486], [-7.935, 4.417, 10.482], [0.321, 3.249, 10.432], [-0.568, 7.606, 11.507], [-0.881, 4.894, 11.39], [-3.704, 5.307, 11.577], [-4.126, 2.532, 11.667], [2.201, 7.293, 11.68], [-3.253, 8.004, 11.661], [-1.327, 2.155, 11.669], [-6.07, 8.432, 11.793], [-2.876, 10.78, 11.774], [-6.437, 5.687, 11.77], [-4.468, 9.598, 13.163], [-2.098, 6.447, 13.152], [-2.498, 3.735, 13.161], [0.595, 6.087, 13.175], [1.007, 8.812, 13.183], [-1.714, 9.179, 13.202], [-4.841, 6.863, 13.237], [-5.238, 4.105, 13.237], [0.205, 3.358, 13.227], [-8.012, 4.509, 13.25], [-3.666, 5.285, 14.624], [-3.282, 8.027, 14.628], [-4.07, 2.536, 14.625], [-0.954, 4.908, 14.645], [-6.045, 8.439, 14.636], [2.183, 7.248, 14.628], [-0.551, 7.628, 14.625], [-1.344, 2.167, 14.634], [-2.905, 10.765, 14.639], [-6.427, 5.684, 14.64], [-4.471, 9.6, 16.058], [-4.86, 6.858, 16.065], [-5.251, 4.111, 16.065], [-1.722, 9.208, 16.062], [0.623, 6.072, 16.068], [0.232, 3.332, 16.071], [-8.002, 4.505, 16.065], [-2.119, 6.466, 16.071], [-2.512, 3.721, 16.072], [1.017, 8.815, 16.063], [-6.038, 8.427, 17.495], [-6.43, 5.68, 17.498], [-2.902, 10.775, 17.492], [-3.293, 8.034, 17.49], [-0.943, 4.898, 17.51], [-1.336, 2.152, 17.502], [2.193, 7.248, 17.489], [-3.684, 5.289, 17.504], [-4.078, 2.542, 17.498], [-0.55, 7.641, 17.495], [-4.47, 9.601, 18.922], [-4.862, 6.862, 18.928], [-5.254, 4.108, 18.93], [-1.724, 9.208, 18.925], [0.624, 6.074, 18.927], [0.234, 3.332, 18.932], [-8.0, 4.499, 18.927], [-2.118, 6.47, 18.93], [-2.511, 3.72, 18.938], [1.017, 8.812, 18.927]]}, "structure_relaxed_in_r2scan": {"lattice_angstrom": [[3.921, 7.841, 0.0], [-7.841, 3.921, 0.0], [-0.544, 3.732, 36.256]], "species": ["Co", "Co", "Co", "Co", "Co", "Co", "Co", "Co", "Co", "Co", "Al", "Al", "Al", "Al", "Al", "Al", "Al", "Al", "Al", "Al", "Co", "Co", "Co", "Co", "Co", "Co", "Co", "Co", "Co", "Co", "Si", "Si", "Si", "Si", "Si", "Si", "Al", "Ge", "Ge", "Ge", "Ge", "Ge", "Si", "Si", "Si", "Si", "Si", "Ge", "Ge", "Ge", "Ge", "Ge", "Si", "Si", "Si", "Si", "Si", "Ge", "Ge", "Ge", "Ge", "Ge", "Si", "Si", "Si", "Si", "Si", "Ge", "Ge", "Ge", "Ge", "Ge", "Si", "Si", "Si", "Si", "Si", "Ge", "Ge", "Ge", "Ge", "Ge", "Si", "Si", "Si", "Si", "Si", "Ge", "Ge", "Ge", "Ge", "Ge", "Si", "Si", "Si", "Si", "Si", "Si", "Ge", "Ge", "Ge", "Ge", "Ge", "Si", "Si", "Si", "Si", "Ge", "Ge", "Si", "Ge", "Ge", "Ge", "Si", "Si", "Si", "Si", "Si", "Si", "Co", "Co", "Co", "Co", "Co", "Co", "Co", "Co", "Co", "Co", "Al", "Al", "Al", "Al", "Al", "Al", "Al", "Al", "Al", "Al", "Co", "Co", "Co", "Co", "Co", "Co", "Co", "Co", "Co", "Co", "Al", "Al", "Al", "Al", "Al", "Al", "Al", "Al", "Al", "Al", "Co", "Co", "Co", "Co", "Co", "Co", "Co", "Co", "Co", "Co", "Al", "Al", "Al", "Al", "Al", "Al", "Al", "Al", "Al", "Al"], "cartesian_positions_angstrom": [[-1.959, 9.788, -15.895], [-3.126, 1.574, -15.878], [3.128, 6.241, -15.88], [-5.106, 7.422, -15.887], [-2.732, 4.315, -15.886], [-0.38, 1.187, -15.856], [0.383, 6.63, -15.866], [0.002, 3.91, -15.885], [-2.367, 7.026, -15.868], [-5.47, 4.711, -15.866], [-0.786, 8.206, -14.49], [-7.052, 3.53, -14.489], [-3.557, 8.564, -14.46], [-4.281, 3.172, -14.459], [1.962, 7.828, -14.476], [1.541, 5.024, -14.42], [-1.538, 2.792, -14.418], [-1.192, 5.447, -14.396], [1.195, 2.371, -14.395], [-3.919, 5.869, -14.365], [-1.958, 9.789, -13.071], [-3.105, 1.594, -13.057], [3.109, 6.221, -13.059], [-0.379, 1.165, -12.954], [0.382, 6.651, -12.956], [-5.518, 4.673, -12.859], [-2.32, 7.065, -12.859], [-2.713, 4.367, -12.617], [-5.124, 7.371, -12.618], [0.001, 3.909, -12.616], [-0.726, 8.299, -11.761], [-3.19, 11.28, -11.762], [-4.354, 3.088, -11.736], [-3.483, 8.65, -11.734], [-1.614, 2.607, -11.583], [1.618, 5.209, -11.586], [1.962, 7.828, -11.572], [1.075, 2.22, -11.366], [-1.071, 5.598, -11.365], [-3.917, 5.872, -11.056], [-0.268, 9.605, -9.814], [-3.651, 9.979, -9.815], [-1.932, 1.971, -9.237], [1.931, 5.867, -9.244], [-5.756, 5.86, -9.199], [-2.081, 5.894, -9.198], [-1.959, 9.799, -8.314], [1.96, 3.917, -7.768], [-1.96, 3.922, -7.764], [1.963, 7.839, -7.766], [-5.866, 4.126, -7.463], [-1.973, 7.632, -7.462], [0.062, 7.82, -6.231], [-3.845, 3.958, -6.226], [-3.996, 7.803, -6.227], [-0.059, 0.02, -6.23], [0.001, 3.92, -6.313], [-3.921, 1.96, -4.852], [-3.921, 5.881, -4.852], [-3.921, 9.802, -4.852], [0.0, 1.96, -4.852], [0.0, 5.881, -4.852], [1.96, 5.881, -3.465], [-1.96, 1.96, -3.465], [-1.96, 5.881, -3.465], [-1.96, 9.802, -3.465], [-5.881, 5.881, -3.465], [1.96, 7.841, -2.079], [-1.96, 3.921, -2.079], [-1.96, 7.841, -2.079], [-5.881, 3.921, -2.079], [1.96, 3.921, -2.079], [-3.921, 7.841, -0.693], [0.0, 0.0, -0.693], [0.0, 3.921, -0.693], [0.0, 7.841, -0.693], [-3.921, 3.921, -0.693], [-3.921, 9.802, 0.693], [0.0, 1.96, 0.693], [0.0, 5.881, 0.693], [-3.921, 1.96, 0.693], [-3.921, 5.881, 0.693], [-1.96, 5.881, 2.079], [-1.96, 9.802, 2.079], [-5.881, 5.881, 2.079], [1.96, 5.881, 2.079], [-1.96, 1.96, 2.079], [-1.96, 7.841, 3.465], [-5.881, 3.921, 3.465], [1.96, 3.921, 3.465], [1.96, 7.841, 3.465], [-1.96, 3.921, 3.465], [0.0, 3.921, 4.852], [0.0, 7.841, 4.852], [-3.921, 3.921, 4.852], [-3.921, 7.841, 4.852], [0.0, 0.0, 4.852], [-5.665, 5.729, 7.048], [-0.036, 5.914, 6.334], [-4.085, 1.965, 6.316], [-3.571, 5.894, 6.134], [-4.024, 9.771, 6.39], [0.099, 1.958, 6.068], [-1.924, 6.75, 7.638], [-2.088, 9.237, 7.786], [1.776, 5.872, 7.894], [-2.661, 2.171, 8.262], [-5.746, 7.543, 8.455], [-6.193, 3.855, 8.364], [-0.395, 1.878, 8.409], [-2.108, 6.478, 10.061], [0.952, 8.762, 10.243], [-2.569, 3.708, 10.158], [0.931, 6.037, 10.285], [-1.856, 9.248, 10.348], [-4.849, 6.971, 10.516], [-5.28, 4.143, 10.486], [-7.92, 4.435, 10.447], [0.344, 3.25, 10.343], [-0.56, 7.604, 11.51], [-0.847, 4.901, 11.301], [-3.661, 5.313, 11.534], [-4.117, 2.535, 11.669], [2.212, 7.293, 11.653], [-3.222, 7.988, 11.667], [-1.335, 2.155, 11.628], [-6.057, 8.426, 11.756], [-2.863, 10.779, 11.734], [-6.442, 5.705, 11.734], [-4.46, 9.593, 13.136], [-2.084, 6.433, 13.131], [-2.482, 3.737, 13.132], [0.603, 6.072, 13.14], [1.021, 8.812, 13.156], [-1.707, 9.182, 13.176], [-4.834, 6.858, 13.202], [-5.232, 4.114, 13.199], [0.209, 3.367, 13.174], [-8.0, 4.512, 13.208], [-3.662, 5.281, 14.604], [-3.277, 8.024, 14.6], [-4.06, 2.54, 14.596], [-0.945, 4.9, 14.63], [-6.039, 8.434, 14.611], [2.193, 7.246, 14.592], [-0.54, 7.627, 14.589], [-1.33, 2.168, 14.604], [-2.896, 10.768, 14.609], [-6.42, 5.685, 14.614], [-4.464, 9.598, 16.035], [-4.851, 6.856, 16.048], [-5.243, 4.11, 16.048], [-1.713, 9.204, 16.04], [0.627, 6.07, 16.048], [0.238, 3.334, 16.057], [-7.996, 4.505, 16.045], [-2.108, 6.462, 16.052], [-2.502, 3.721, 16.06], [1.025, 8.815, 16.039], [-6.031, 8.426, 17.491], [-6.424, 5.68, 17.493], [-2.895, 10.774, 17.482], [-3.286, 8.034, 17.474], [-0.936, 4.897, 17.519], [-1.329, 2.15, 17.5], [2.2, 7.245, 17.47], [-3.679, 5.287, 17.505], [-4.072, 2.541, 17.493], [-0.541, 7.641, 17.477], [-4.463, 9.601, 18.926], [-4.851, 6.865, 18.933], [-5.248, 4.105, 18.938], [-1.721, 9.204, 18.928], [0.634, 6.076, 18.933], [0.241, 3.333, 18.943], [-7.996, 4.493, 18.931], [-2.108, 6.474, 18.934], [-2.504, 3.719, 18.948], [1.022, 8.806, 18.928]]}}], "notes_on_the_results": {"notes": ["at hole barriers under 0.13 eV the Fermi level is inside r²SCAN's own valence band, whose holes may hold the barrier up", "in 1 of its 3 cells the two crystals have mixed, so the interface isn't abrupt: the barrier there is that of the mixed layer found, and not of the contact's own crystal and face, and the interface energy includes the heat of that reaction, as far as this thin cell and short search let it go", "the search could add or remove atoms at the chemical potentials given, as if from a reservoir, and the interface energy includes what that gained; had the two crystals been their only source, with pure elements left over, the same cells would give 1.88 J/m², or less if those elements reacted in turn"]}, "run_times": ["structure search with the learned potential PET-MAD, 4 runs (109 to 179 atoms): 825 to 1,067 s each on 16 vCPUs (AMD EPYC).", "r²SCAN relaxation in our DFT code, 3 runs (109 to 179 atoms): 102 to 188 s each on 16 vCPUs (AMD EPYC).", "r²SCAN single point in our DFT code (142 atoms): 957 s on 16 vCPUs (AMD EPYC).", "r²SCAN single point in our DFT code, 2 runs (109 to 179 atoms): 126 to 252 s each on 16 vCPUs (AMD EPYC)."]}